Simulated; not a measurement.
{"series": "Crystals of M2(tBu)2(NEtMe)2Cl2 (tBu is C[C-](C)C; NEtMe is CC[N-]C)", "what_changes": "the metal M, or the crystal's form", "about": "These values are gathered from the members' own records, and the series may have further members that aren't given here. A pair of members is compared in the methods that have both. The methods disagree on it if two put it in opposite orders, each by more than any stated margin, and it's otherwise too close to tell if one is within that margin. Signs are counted likewise. A percentage is null where the mean size is within the margin. Agreement between methods doesn't show that they're right.", "quantities": [{"quantity": "the static energy of sublimation, in kJ/mol", "methods_and_checks": ["Plane-wave PAW DFT in VASP 6.6.1, at 520 eV, without spin–orbit coupling. rev-vdW-DF2 relaxed the crystal, with its cell and in its starting symmetry unless a mode at Γ proved clearly unstable, and the free molecule. r²SCAN-D4, r²SCAN+rVV10 and, in all but the dearest crystals, PBE0-D4 are single points on those structures. The compound is taken to stay this crystal and to evaporate whole: melting, other crystal forms, the loss of a ligand and decomposition weren't calculated, so a value doesn't show that it can be sublimed. In a check against measurements, rev-vdW-DF2 met our marks for enthalpies and temperatures, but missed our mark for changes between like compounds. They're mostly halides, carbonyls, cyclopentadienyls and β-diketonates, with no amide or alkoxide. Some vibrations, single points and gases' shapes were redone after its first scores. On 69 measured crystals the enthalpy's mean error was 13% in rev-vdW-DF2, 13% in r²SCAN-D4, 19% in r²SCAN+rVV10 and 11% in PBE0-D4, with biases of +8%, +3%, +17% and +3%. Part of that is the measurements', as two of one compound differ by 13% on average, in the 39 that have several. In rev-vdW-DF2 the change between 92 like pairs was off by 14 kJ/mol (81% of its mean size), with the right sign in 40 of the 53 changes of 10 kJ/mol or more. On 29, the kelvins at which a measured pressure is reached were off by 8%, 12%, 8% and 12%, in that order of methods, and the pressures by a mean 1.0, 1.6, 1.0 and 1.7 powers of ten. For the 16 metal-organics, hypothetical packings included, log10 of the calculated pressure over the measured one averaged +1.2, +1.9, +0.1 and +2.4, and 9 M(acac)3's entropies of sublimation were 12 to 20% too high, which r²SCAN+rVV10's high enthalpies offset. Hypothetical packings were off by 24% in 25 enthalpies and 15% in 6 temperatures, in rev-vdW-DF2. The worst temperature, ZrBr4's, was off by -44%."], "members": [{"member": "Al2(tBu)2(NEtMe)2Cl2 in P-42_1c, COD 2204267", "rev-vdW-DF2": 126.5, "r²SCAN-D4": 109.0, "r²SCAN+rVV10": 125.6, "PBE0-D4": 104.2}, {"member": "Ga2(tBu)2(NEtMe)2Cl2 in P-42_1c, hypothetical, packed as its analogue in COD 2204267", "rev-vdW-DF2": 126.3, "r²SCAN-D4": 113.3, "r²SCAN+rVV10": 127.1, "PBE0-D4": 110.4}], "agreement": {"margin": 2.0, "all methods": {"on_each_member's_sign": {"agree": 2, "disagree": 0}, "on_each_pair's_order": {"agree": 0, "disagree": 0, "too_close_to_tell": 1}}, "r²SCAN-D4 against rev-vdW-DF2": {"on_each_member's_sign": {"agree": 2, "disagree": 0}, "on_each_pair's_order": {"agree": 0, "disagree": 0, "too_close_to_tell": 1}, "mean_difference": -15.2, "mean_absolute_difference_as_percent_of_the_mean_size": 12.1, "mean_absolute_difference_in_changes_between_members_as_percent_of_their_mean_size": null}, "r²SCAN+rVV10 against rev-vdW-DF2": {"on_each_member's_sign": {"agree": 2, "disagree": 0}, "on_each_pair's_order": {"agree": 0, "disagree": 0, "too_close_to_tell": 1}, "mean_difference": -0.05, "mean_absolute_difference_as_percent_of_the_mean_size": 0.7, "mean_absolute_difference_in_changes_between_members_as_percent_of_their_mean_size": null}, "PBE0-D4 against rev-vdW-DF2": {"on_each_member's_sign": {"agree": 2, "disagree": 0}, "on_each_pair's_order": {"agree": 0, "disagree": 0, "too_close_to_tell": 1}, "mean_difference": -19.1, "mean_absolute_difference_as_percent_of_the_mean_size": 15.1, "mean_absolute_difference_in_changes_between_members_as_percent_of_their_mean_size": null}}}]}